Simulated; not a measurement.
{"formula": "TlBa2PrCu2O7", "space_group": "P4/mmm", "property": "effective masses", "method": {"name": "r²SCAN without spin–orbit coupling or phonons, as the bare bands' conductivity masses, averaged over each edge's carriers at 300 K", "program": "Our DFT code and BoltzTraP2 26.3.1", "known_error": "We have no test on magnets, whose masses depend strongly on the functional."}, "notes": ["A carrier's mass is the harmonic mean over directions.", "The distance to the next band is the least at one k-point, among the states within 0.1 eV of the edge.", "Spin–orbit coupling on its heavy atoms can change the masses markedly.", "Real 4f levels, which are left out, can lie within the gap, and then take the place of a band edge.", "The moments are held in their order, which a real crystal may have lost at 300 K. Another order, even of nearly the same energy, can halve or double a heavy mass.", "Values are capped at 50 mₑ. A heavier mass is only rough, and the interpolation's noise can make it far too light.", "The remaining notes are on the crystal's structure and ground state.", "Pr is calculated as trivalent, with its 4f electrons held in the core, so their moment and levels are left out. Its PAW file is pslibrary's, regenerated with an added f projector that was set by agreement with VASP.", "The ground state's values with spin–orbit coupling are our DFT code's without it, plus the changes that VASP finds in r²SCAN, since our DFT code can't add it with our PAW files that hold 4f electrons in the core.", "r²SCAN can choose the wrong magnetic order, or give one to a crystal that really has none."], "caution": "Some of these results are doubtful; see the notes after them.", "structure": {"cell": {"a": 3.892, "c": 12.68}, "sites": [["Tl", "1a", 0, 0, 0], ["Ba", "2h", 0.5, 0.5, 0.2034], ["Pr", "1d", 0.5, 0.5, 0.5], ["Cu", "2g", 0, 0, 0.3638], ["O", "1c", 0.5, 0.5, 0], ["O", "2g", 0, 0, 0.1636], ["O", "4i", 0, 0.5, 0.3771]], "relaxed_in": "r²SCAN", "starting_structure": "a calculated one from the Open Quantum Materials Database"}, "values": {"electron_mass_mₑ": 0.96, "electron_masses_by_direction_mₑ": {"in the ab plane": 0.64, "along c": "over 50"}, "electron_density_of_states_mass_mₑ": 2.4, "effective_density_of_conduction_states_at_300_K_per_cm3": 9.4e+19, "distance_to_the_next_conduction_band_of_its_spin_eV": 0.0, "hole_mass_mₑ": 0.56, "hole_masses_by_direction_mₑ": {"in the ab plane": 0.38, "along c": "over 50"}, "hole_density_of_states_mass_mₑ": 3.0, "effective_density_of_valence_states_at_300_K_per_cm3": 1.3e+20, "distance_to_the_next_valence_band_of_its_spin_eV": 0.0}, "ground_state": {"method": "r²SCAN", "program": "our DFT code", "energy_above_hull_meV_per_atom": 0, "magnetic_order_without_4f_moments": "antiferromagnetic"}, "notes_on_the_results": {"notes": ["Electrons: 0.64 mₑ in the ab plane and 210 along c, with a harmonic mean of 0.96. Their density-of-states mass, with all bands and valleys, is 2.41 mₑ. Two bands of one spin meet at the edge.", "Holes: 0.38 mₑ in the ab plane and 3000 along c, with a harmonic mean of 0.56. Their density-of-states mass, with all bands and valleys, is 2.97 mₑ. At the edge's own wavevector, the next band of its spin lies 0.02 eV lower. Among the states within 0.1 eV of the edge, that vertical distance falls to zero.", "HSE06 puts a band edge in another valley, so the masses may differ from these.", "The gap of these bands, 0.36 eV, is well under HSE06's, 2.41, but HSE06 can overstate the gaps of such compounds, so either may be the nearer.", "The magnetic cell is twice as large as the crystal's primitive cell. That folds the bands, so the next band can be the same one, brought from another wavevector.", "The remaining notes are on the crystal's structure and ground state.", "Without a U, the gap in r²SCAN of a compound with moments on an open d shell can be several times too narrow."]}, "run_times": {"this_property": ["Our DFT code, r²SCAN single point with band energies, 7 runs (26 atoms, 100 k-points, spin-polarised): from 17 s (bands at 2 k-points) to 86 s (bands at 320 k-points) on 16 vCPUs (AMD EPYC), summing to 5.7 min.", "BoltzTraP2, band interpolation and Boltzmann transport (26 atoms, 12 bands, 593 irreducible k-points): 10 s on 4 vCPUs (AMD EPYC).", "Together these used 92 vCPU-minutes."]}}